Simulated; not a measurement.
{"formula": "Pd5AuSn3", "space_group": "P6_3/mcm", "property": "Mössbauer parameters", "of": {"nucleus": "119Sn"}, "method": {"name": "r²SCAN", "program": "dft", "known_error": "In our tests its isomer shifts missed 27 measured ones by 0.12 mm/s on average, and its splittings were typically a quarter off, and too large for tin(II)."}, "notes": ["The parameters are for atoms at rest. Velocities are for the γ ray of 23.87 keV. The splitting has the sign of eQVzz, for the excited level's tabulated quadrupole moment Q of −132 mb (Stone, IAEA, INDC(NDS)-0833, 2021).", "The isomer shift is against CaSnO₃ or SnO₂, from the density at the nucleus by a straight line that is fitted to the measured shifts of 27 sites. How well it ranks similar crystals hasn't been tested.", "Spin–orbit coupling is left out, which can move the gradients at and beside Au and Sn. In our tests it moved some heavy elements' by next to nothing, and Bi's in Bi₂Se₃ by over half."], "structure": {"cell": {"a": 7.934, "c": 5.665}, "sites": [["Pd", "4d", "1/3", "2/3", 0], ["Pd", "6g", 0.3027, 0, 0.25], ["Au", "2b", 0, 0, 0], ["Sn", "6g", 0.6339, 0, 0.25]], "relaxed_in": "r²SCAN", "starting_structure": "a calculated one from the Alexandria database"}, "values": {"sites": {"Sn": {"isomer_shift_mm_per_s": 1.58, "quadrupole_splitting_mm_per_s": -0.9, "Vzz_1e21_V_per_m2": 10.7, "asymmetry": 0.24, "Vzz_axis": "along c (towards a neighbouring Pd)"}}}, "ground_state": {"method": "r²SCAN", "program": "dft", "energy_above_hull_meV_per_atom": 22, "magnetic_order": "none"}, "notes_on_the_results": {"notes": ["By Löwdin's projections, Sn's valence shell holds 1.38 s and 2.74 p electrons, of which the p orbital along the axis of Vzz holds 0.84 electrons, and the two across it 0.95 each on average. These counts move charge from anions to cations, so they compare only between sites with like neighbours, and to about 0.03 electron. In our tests an imbalance of under 0.2 electron followed the gradient poorly. In a few test crystals an s electron was worth about +3.6 mm/s of shift, and a p electron −0.4."]}, "run_times": {"this_property": ["r²SCAN single point with electric field gradients, 2 runs (18 atoms): 8 s (441 k-points) and 25 s (704 k-points) on 16 vCPUs.", "r²SCAN single point (18 atoms, 441 k-points): 16 s on 16 vCPUs (AMD EPYC).", "Together these used 13 vCPU-minutes."]}}